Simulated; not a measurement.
{"property": "core-level binding energies and their shifts (XPS)", "surface": "bare C54-TiSi₂(001)", "species": "BuSH (butanethiol), adsorbed whole. Its S is bonded to 1 Ti of the surface.", "structure_from": "r²SCAN+rVV10 in our DFT code relaxed it, after a search with a learned potential. It's the lowest structure found in which the adsorbate stays whole, and its reactions, which may lead lower, weren't searched for. In that functional it lies at -1.44 eV from the clean slab and the free adsorbate.", "series": ["Core levels after adsorption of H2S and the thiols, RSH, on bare C54-TiSi₂(001), changing the group R", "Core levels after adsorption of BuSH on bare silicides and aluminides, changing the compound"], "slab": "The slab was cut from the bulk crystal, with 4 atomic layers. The lowest 2 are held at the bulk's places. Here its cell has 32 Ti, 64 Si, 4 C, S and 10 H in all, on 1.57 nm², which makes 0.64 of the added species per nm². This four-layer slab takes a slight (2×1) distortion, which is calculated and not a measured one. The clean face is metastable, as a rearranged form of a slab of 96 atoms lies about 1.1 eV lower in r²SCAN+rVV10.", "definition": "A binding energy is the energy that takes one electron out of that atom's core shell, with the other electrons relaxed and the nuclei held, as in the main line of an X-ray photoelectron spectrum (XPS). It counts from the Fermi level. For a shift from a gas, the clean face's work function is added. A shift is this line less the other, so that a positive one is a higher binding energy. Its initial-state part is the change in the depth of the shell's Kohn–Sham level without a hole, and its final-state part is the rest, which is negative where the hole is better screened. Satellites, multiplets and vibrations are left out.", "method": "Plane-wave PAW DFT in VASP 6.6.1, in r²SCAN, RPBE and PBEsol, all on that one structure, with a cutoff of 450 eV, real-space projectors, Gaussian smearing of 0.15 eV, a Γ-centred 3×3 mesh, and the Coulomb kernel cut off across the vacuum. The PAW files are Ti_sv, Si_GW, C, S_GW and H. Each energy is the difference of two self-consistent total energies, with and without the hole (ΔSCF). The hole is spherical and has no spin, and the rest of the core is frozen. The runs have no spin. The electron goes to the Fermi level. Our own classical correction, for a charge and its mirror image with the calculated dipole, takes out the repulsion of the hole's periodic images. Charges are Bader's, from critic2, and count the hole's own. They're only a rough guide to a shift, since a hole makes its atom's basin swell, and the border between two atoms of one element moves easily. So a species' gain of Bader electrons overstates what the hole draws from the slab, most of all where its atom is bonded to the surface. A bond here is a distance within about 0.4 Å of the sum of two covalent radii.", "scale": "The calculation gives only differences, so each functional is made to match one measured line of each element, which no shift depends on: S 2p3/2 at 170.2 eV in H2S gas (as given by Jolly, 1980); C 1s at 290.84 eV in CH4 gas (as given by Wang and Chong, 2025); Ti 2p3/2 at 453.8 eV from the Fermi level in titanium (as given by the X-Ray Data Booklet); Si 2p3/2 at 107.1 eV in SiH4 gas (our estimate from the 107.3 eV that Ozaki et al., 2016 give for Si 2p, which we take for the doublet's centre).", "known_errors": "Our lab check was on faces of metals, clean and with atoms or small molecules. r²SCAN missed 19 measured shifts of the substrate's own top atoms by 0.07 eV on average, or 20% of their mean size (RPBE by 0.06 eV and PBEsol by 0.06 eV), and by 0.1 at most, and had the right sign in 15 of the 15 of 0.2 eV or more. It missed 34 binding energies by 0.20 eV on average, or 0.05% (RPBE by 0.26 eV and PBEsol by 0.27 eV), and by 0.7 at most. In a change of those from one species or surface to another it missed by 0.29 eV, or 23% of the changes' mean size. That met our own marks. It had no case like this one, with such a species on this sort of substrate, so these values' errors may be larger. The scale of Ti is set in a metallic crystal, and carries over to other materials less well. On such scales r²SCAN's binding energies of gases were off from measurements by -0.1 to +0.1 eV for Sn, -1.2 to -0.3 eV for Ti, -1.1 to -0.3 eV for Cr, +0.3 to +0.4 eV for Fe and +0.2 to +0.9 eV for Co (at most 0.3%), and no other element was tested. A distance between such a line and another element's has that error too, and shifts between like compounds should be surer. On the molecules by which we chose the PAW files, r²SCAN's shifts differed on average from those of all-electron PySCF, whose whole core relaxes, by 0.29 eV for S (6%; 6 molecules; 0.05 eV in the final-state part alone), 0.05 eV for C (1%; 10 molecules; 0.03 eV in the final-state part alone), 0.09 eV for Ti (3%; 3 molecules; 0.10 eV in the final-state part alone) and 0.18 eV for Si (7%; 6 molecules; 0.11 eV in the final-state part alone). In tests on Al, Cu or Ru, a line moved by 0.02 eV on average and 0.07 at most with the holes twice as far apart, at the same coverage (6 holes, in PBEsol); by 0.01 eV on average and 0.02 at most with a finer k-mesh (6 holes, in PBEsol); by 0.04 eV on average and 0.14 at most with a cutoff of 600 eV and exact projectors (6 holes, in r²SCAN). At the top of a tall species the holes' distance moved one by 0.11 eV. No thicker slab of a metal was tested. No shift of a surface species from a free molecule was checked against measurements, and such a one also has the error of the face's vacuum level. The lines are for this coverage, and include the field of the species in the other cells. In three PBEsol tests outside metals, a quarter of the coverage moved a line by 0.14 to 0.37 eV, or 14 to 27% of the species' change to the vacuum level. A line also depends on its structure: bonds 0.02 Å shorter moved one molecule's Hf 4f by 0.22 eV.", "substrate": {"about": "Its own lines are of a hole in a supercell of 108 atoms of the bulk crystal, at the slab's calculated lattice. The scales' crystals have lattices of their own, so even a pure metal's line can differ a little from the one that sets its scale.", "binding_energy_eV": {"Ti 2p3/2": {"r²SCAN": 453.35, "RPBE": 453.39, "PBEsol": 453.36}, "Si 2p3/2": {"r²SCAN": 98.97, "RPBE": 99.08, "PBEsol": 99.16}}, "clean_face's_work_function_eV": {"r²SCAN": 3.76, "RPBE": 3.66, "PBEsol": 3.84}, "work_function_with_the_species_in_r²SCAN_eV": 3.17}, "lines": [{"line": "S 2p3/2", "atom": "S1", "which_is": "S in BuSH, bonded to H and C, and to Ti of the surface", "atoms_like_it_with_itself": 1, "bond_lengths_ang": {"H": [1.35], "C": [1.84], "surface Ti": [2.57]}, "height_over_the_clean_face's_outermost_heavy_atom_ang": 2.6, "binding_energy_eV": {"r²SCAN": 163.97, "RPBE": 163.89, "PBEsol": 163.9}, "shifts": [{"from": "free BuSH's S bonded to H and C", "eV": {"r²SCAN": -1.31, "RPBE": -1.46, "PBEsol": -1.34}, "initial-state_part_in_r²SCAN_eV": 1.46, "final-state_part_in_r²SCAN_eV": -2.77}], "in_r²SCAN": {"bader_charge_without_and_with_the_hole_e": [-0.08, -0.2], "species'_gain_of_bader_electrons_with_the_hole": 0.68, "correction_for_the_hole's_images_already_included_eV": -0.01}}, {"line": "C 1s", "atom": "C2", "which_is": "C in BuSH, bonded to 2 H, C and S", "atoms_like_it_with_itself": 1, "bond_lengths_ang": {"H": [1.09, 1.09], "C": [1.52], "S": [1.84]}, "height_over_the_clean_face's_outermost_heavy_atom_ang": 3.4, "binding_energy_eV": {"r²SCAN": 285.75, "RPBE": 285.67, "PBEsol": 285.68}, "shifts": [{"from": "free BuSH's C bonded to 2 H, C and S", "eV": {"r²SCAN": -1.77, "RPBE": -1.88, "PBEsol": -1.8}, "initial-state_part_in_r²SCAN_eV": 0.77, "final-state_part_in_r²SCAN_eV": -2.54}], "in_r²SCAN": {"bader_charge_without_and_with_the_hole_e": [-0.1, -1.08], "species'_gain_of_bader_electrons_with_the_hole": 0.65, "correction_for_the_hole's_images_already_included_eV": -0.03}}, {"line": "C 1s", "atom": "C3", "which_is": "C in BuSH, bonded to 3 H and C", "atoms_like_it_with_itself": 1, "bond_lengths_ang": {"H": [1.09, 1.1, 1.11], "C": [1.53]}, "height_over_the_clean_face's_outermost_heavy_atom_ang": 2.9, "binding_energy_eV": {"r²SCAN": 285.48, "RPBE": 285.41, "PBEsol": 285.35}, "shifts": [{"from": "free BuSH's C bonded to 3 H and C", "eV": {"r²SCAN": -1.41, "RPBE": -1.53, "PBEsol": -1.47}, "initial-state_part_in_r²SCAN_eV": 0.97, "final-state_part_in_r²SCAN_eV": -2.38}], "in_r²SCAN": {"bader_charge_without_and_with_the_hole_e": [-0.05, -1.12], "species'_gain_of_bader_electrons_with_the_hole": 0.35, "correction_for_the_hole's_images_already_included_eV": -0.04}}, {"line": "C 1s", "atom": "C4", "which_is": "C in BuSH, bonded to 2 H and 2 C", "atoms_like_it_with_itself": 2, "bond_lengths_ang": {"H": [1.09, 1.1], "C": [1.52, 1.53]}, "height_over_the_clean_face's_outermost_heavy_atom_ang": 3.5, "doubt": "With a hole in every cell the work function is under 2 eV, so the species probably draws too many electrons. In one such test, putting the holes twice as far apart cut those by 30%, and the line by 0.11 eV.", "binding_energy_eV": {"r²SCAN": 285.8, "RPBE": 285.75, "PBEsol": 285.71}, "shifts": [{"from": "free BuSH's C bonded to 2 H and 2 C (the mean of 2 such atoms, at 290.67 eV in r²SCAN)", "eV": {"r²SCAN": -1.11, "RPBE": -1.21, "PBEsol": -1.17}, "initial-state_part_in_r²SCAN_eV": 0.82, "final-state_part_in_r²SCAN_eV": -1.93}], "in_r²SCAN": {"bader_charge_without_and_with_the_hole_e": [0.05, -1.08], "species'_gain_of_bader_electrons_with_the_hole": 0.4, "correction_for_the_hole's_images_already_included_eV": -0.07}}, {"line": "Ti 2p3/2", "atom": "Ti5", "which_is": "surface Ti bonded to 8 Si, and to S of the species", "atoms_like_it_with_itself": 1, "bond_lengths_ang": {"Si": "2.56 to 2.90", "species S": [2.57]}, "height_over_the_clean_face's_outermost_heavy_atom_ang": 0.0, "binding_energy_eV": {"r²SCAN": 453.86, "RPBE": 453.86, "PBEsol": 453.83}, "shifts": [{"from": "the substrate's own line", "eV": {"r²SCAN": 0.51, "RPBE": 0.47, "PBEsol": 0.47}, "initial-state_part_in_r²SCAN_eV": 0.84, "final-state_part_in_r²SCAN_eV": -0.33}], "in_r²SCAN": {"bader_charge_without_and_with_the_hole_e": [1.27, 0.87], "correction_for_the_hole's_images_already_included_eV": 0.0}}], "agreement_of_the_functionals": {"shifts_whose_sign_they_agree_on": 5, "shifts_whose_sign_they_disagree_on": 0, "their_mean_span": "0.10 eV, or 8% of the shifts' mean size"}, "clean_face's_top_atoms'_binding_energies_in_r²SCAN_eV": ["Ti bonded to 8 Si, 0.1 Å deep: 453.74", "Ti bonded to 10 Si, 2.2 Å deep: 453.35", "Ti bonded to 10 Si, 2.1 Å deep: 453.68"], "structure": {"about": "In Å, with z along the outward normal. The atoms with lines are numbered, and the rest of the species and the slab's nearest atoms follow.", "cell_ang": [[12.547, 0.0, 0.0], [-1.763, 12.492, 0.0], [0.0, 0.0, 22.0]], "atoms": ["S1 0.00 0.00 0.00", "C2 1.43 0.82 0.82", "C3 4.53 1.53 0.32", "C4 2.65 -0.07 0.98", "Ti5 0.18 -0.13 -2.56", "C 3.88 0.71 1.43", "H 4.95 0.83 -0.42", "H 3.82 2.22 -0.15", "H 5.37 2.12 0.68", "H 3.61 1.38 2.26", "H 4.62 0.01 1.83", "H 2.87 -0.57 0.02", "H 2.42 -0.86 1.70", "H 1.63 1.68 0.19", "H 1.08 1.18 1.79", "H 0.26 -1.26 0.42", "Ti 4.53 1.50 -2.59", "Si 0.60 -1.44 -4.72", "Si -0.34 1.17 -4.76", "Si -0.67 2.33 -2.64", "Si -1.70 -2.08 -2.58", "Si 2.86 -0.86 -2.68", "Si -2.62 0.33 -2.61", "Si 1.04 -2.85 -2.54", "Si 5.38 -0.96 -2.65", "Si 1.85 2.23 -2.67", "Si 3.67 4.22 -2.55", "Ti 2.36 0.69 -4.69", "Si 7.30 1.06 -2.58", "Ti -2.13 -0.88 -4.79"]}, "run_times": ["the ground state of a slab in VASP, in PBEsol and then RPBE and then r²SCAN (111 atoms): 2,968 s on 16 vCPUs (AMD EPYC).", "a core hole of a slab in VASP, in PBEsol and then RPBE and then r²SCAN, 5 runs (111 atoms): 2,089 to 5,678 s each on 16 vCPUs (AMD EPYC)."]}